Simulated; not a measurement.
{"formula": "NbRh3Zn2", "space_group": "Cmmm", "property": "relaxed structure and formation energy", "method": {"name": "r²SCAN", "program": "dft", "known_error": "On alloys and other crystals with few anions or none in our tests, it missed measured formation enthalpies by 0.05 eV per atom and volumes by 1.5% on average. Its competing phases and elements may have used any of our builds. Put on one zero, their energies agreed within 0.13 meV per atom in nine of ten, but about one magnetic run in fifty ended in another state."}, "notes": ["A learned potential took the relaxation's first steps, and DFT finished it. No distortion of lower symmetry was looked for, except any that an order of spins or orbitals brings, so the crystal may be unstable against one.", "The hull is built from a list of measured and predicted phases of these elements, in the same method. Most of those were relaxed by a learned potential and then loosely by DFT, which in a few left the potential's cell as it was.", "In our tests the cohesive energies of 22 transition metals missed by 0.4 eV per atom on average, and a compound carries its elements' errors in proportion.", "The states at the Fermi level are averaged over about 0.1 eV.", "A label such as Rh1 counts that element's sites, in the structure's order.", "The formation energy is relative to bcc Nb, fcc Rh and hcp Zn.", "Our list of phases has no other structure of this formula, so none was compared."], "structure": {"cell": {"a": 4.347, "b": 13.03, "c": 6.023}, "sites": [["Nb", "4i", 0, 0.1575, 0], ["Rh", "4k", 0, 0, 0.2609], ["Rh", "8n", 0, 0.3318, 0.2488], ["Zn", "2b", 0.5, 0, 0], ["Zn", "2c", 0.5, 0, 0.5], ["Zn", "4j", 0, 0.1697, 0.5]], "relaxed_in": "r²SCAN", "before_relaxation": {"source": "a calculated one from the Alexandria database", "space_group": "Cmmm", "cell": {"a": 4.407, "b": 13.216, "c": 6.05}, "sites": [["Nb", "4i", 0, 0.1583, 0], ["Rh", "4k", 0, 0, 0.2601], ["Rh", "8n", 0, 0.3316, 0.2488], ["Zn", "2b", 0.5, 0, 0], ["Zn", "2c", 0.5, 0, 0.5], ["Zn", "4j", 0, 0.1693, 0.5]]}}, "values": {"formation_energy_eV_per_atom": -0.58, "energy_above_hull_meV_per_atom": 15, "cohesive_energy_eV_per_atom": 4.86, "band_gap_eV": 0.0, "states_at_fermi_level_per_eV_per_atom": 0.29, "unenhanced_sommerfeld_coefficient_mJ_per_K2_per_mol_of_atoms": 0.68, "density_g_per_cm3": 10.37, "volume_Å3_per_atom": 14.21, "magnetic_order": "none", "dimensions_of_bonding": 3, "is_polar": false, "nearest_neighbours_Å": {"Nb–Rh": 2.58, "Rh–Zn": 2.6}, "neighbours": {"Nb": "8 Rh (2 at 2.58, 4 at 2.64 and 2 at 2.72 Å), 4 Zn (2 at 2.99 and 2 at 3.02 Å) and 2 Nb at 3.25 Å", "Rh1": "2 Nb at 2.58 Å, 6 Zn (2 at 2.61, 2 at 2.64 and 2 at 2.68 Å) and 6 Rh (1 at 2.88, 4 at 3.09 and 1 at 3.14 Å)", "Rh2": "5 Zn (1 at 2.60, 2 at 2.65 and 2 at 2.66 Å), 3 Nb (2 at 2.64 and 1 at 2.72 Å) and 6 Rh at 3.00 to 3.09 Å", "Zn1": "8 Rh (4 at 2.66 and 4 at 2.68 Å), 4 Nb at 2.99 Å and 2 Zn at 3.01 Å", "Zn2": "8 Rh (4 at 2.61 and 4 at 2.66 Å) and 6 Zn (2 at 3.01 and 4 at 3.10 Å)", "Zn3": "8 Rh (2 at 2.60, 2 at 2.64 and 4 at 2.65 Å), 2 Nb at 3.02 Å and 4 Zn (2 at 3.02 and 2 at 3.10 Å)"}, "lowest_mixture_of_other_formulas": [{"formula": "NbRh4Zn3", "space_group": "P4/mmm", "share_of_atoms": 0.667, "formation_energy_eV_per_atom": -0.595, "structure_is_from": "Alexandria"}, {"formula": "NbRh2Zn", "space_group": "I4/mmm", "share_of_atoms": 0.333, "formation_energy_eV_per_atom": -0.595, "structure_is_from": "OQMD"}], "energy_above_that_mixture_meV_per_atom": 15}, "notes_on_the_results": {"notes": ["No lower state came from starting with parallel spins.", "It has no gap, as the valence and conduction bands overlap, by at least 0.34 eV."]}, "run_times": {"relaxation_and_ground_state": ["The learned potential PET-MAD, first guess at the structure, which DFT may not use (12 atoms): 15 s on 4 vCPUs (AMD EPYC).", "r²SCAN single point, 4 runs (12 atoms): from 18 s (48 k-points, spin-polarised) to 40 s (192 k-points, spin-polarised, light settings) on 4 vCPUs (Intel Xeon), summing to 1.9 min.", "r²SCAN single point (12 atoms, 540 k-points): 12 s on 16 vCPUs (Intel Xeon).", "r²SCAN relaxation (12 atoms, 216 k-points, 5 steps): 12 s on 16 vCPUs (Intel Xeon).", "r²SCAN single point with band energies, 2 runs (12 atoms, 270 k-points): 11 s (bands at 238 k-points) and 36 s (bands at 731 k-points) on 16 vCPUs.", "r²SCAN single point with band energies, 2 runs (12 atoms, 270 k-points): 21 s (bands at 7 k-points) and 43 s (bands at 21 k-points) on 4 vCPUs (Intel Xeon).", "Together these used 32 vCPU-minutes."]}}